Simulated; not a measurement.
{"subject": "Diffusion of one P adatom on bare β-Mo₂N(001)", "series": ["Adatoms on bare β-Mo₂N(001), in which the adatom changes", "P adatoms on bare faces of compounds and semiconductors, in which the substrate changes"], "substrate": "The cell has Mo₆₄N₃₂ and one adatom, in 12.01 × 12.01 Å at 90°, and is 21.9 Å high. The slab was cut from the bulk crystal, with 4 atomic layers. The lowest 2 are held at the bulk's places. The best arrangements from annealing with the learned potential PET-MAD-S were at most 0.01 eV lower in DFT. Its lattice constants are r²SCAN+rVV10's. In r²SCAN+rVV10 this slab is slightly lower with weak magnetic moments, which may be an artefact of the functional. The clean slab was relaxed in each semilocal method, also from one random shake, which found nothing lower by over 0.02 eV.", "method": {"rev-vdW-DF2": "Plane-wave PAW in the DFT code, with a cutoff of 510 eV (the middle of a smooth one), 3 × 3 k-points centred on Γ, Gaussian smearing of 0.15 eV extrapolated to zero, and a dipole correction. Sites and saddles were run without spin, unless a test of each found a lower magnetic state. Each site and saddle is converged to 0.03 eV/Å on DFT's own forces, and each saddle's DFT curvature along its path is negative or nearly zero, unless a doubt says otherwise. Forces had an SCF tolerance of 1e-6 eV an atom, which is looser than the default. Each energy had the default, and the program's search for lower electronic states. In a magnetic slab that search keeps the order of the slab's moments.", "r²SCAN+rVV10": "Converged in the same way in the same cell, with a cutoff of 510 eV. Its points began at rev-vdW-DF2's, and it had no search of its own for other sites or paths.", "RPBE": "Converged in the same way in the same cell, with a cutoff of 510 eV. Its points began at rev-vdW-DF2's, and it had no search of its own for other sites or paths.", "search": "The learned potential PET-MAD-S v1.6.0 and then PET-OMAD-S v1.0.0, corrected to this case's 36 rev-vdW-DF2 points, proposed the structures. From 9 unlike places it found 2 sites and traced 3 paths between sites. Exchange with the surface's atoms isn't covered. Every energy here is DFT's, but which sites a saddle joins, and the stability of each point in other directions, rest on that corrected potential.", "left_out": "The energies have no zero-point or thermal part, and no spin–orbit coupling. The cell is neutral, and the surface has no defects but those named."}, "known_errors": ["Against 87 measured barriers on flat faces, mostly of metals, r²SCAN+rVV10's median error is 26% (0.08 eV), more often too high than too low, which misses our mark of 20%. Between cases that share an adatom or a substrate and differ by over 0.1 eV, it has the right order in 169 of 186 pairs, with a mean error of 47% of the mean difference. The measurements have errors too, and those of different laboratories sometimes differ severalfold. Only 9 of them aren't on metals (Ge(001), Si(001), TiO2(110), graphene), and there the median error is 31% (0.09 eV), or 26% in PBEsol.", "Against 26 measured adsorption energies of metal atoms, nearly all on metals, r²SCAN+rVV10's median error is 26% (0.53 eV; always guessing the measured median gives 15%), and it binds too strongly in 21. That misses our mark of 10%.", "A harder search from other starts, begun on another potential, was made for 19 random cases of this sort (4 slower ones, on the less symmetric faces above all, had not ended, and may do worse). It changed 1 of 18 barriers by over 0.03 eV (+0.12 eV), and 3 more had a value in only one of the searches. Rearranged structures are only met by chance, and it met one over 0.1 eV below the usual search's lowest in 4 of those cases. In one its lowest site was 0.1 eV (3%) lower.", "Thicker or wider slabs of this sort weren't tried with an adatom."], "meanings": "An adsorption energy is from the clean slab and the free atom, and is negative where the atom binds. A barrier for hopping is the highest saddle on the lowest route that was found from the adatom's lowest site to a copy of it, less that site's energy. A structure counts as rearranged, and not as a site, if an atom of the slab has left its place, or if the adatom lies over 2 Å below where it would touch the slab from above (by covalent radii).", "doubts": ["Some of these results are doubtful; see the notes after them."], "energies_eV": {"barrier for hopping, in the easiest direction": {"rev-vdW-DF2": 2.116, "r²SCAN+rVV10": 2.274, "RPBE": 2.085}, "adsorption energy": {"rev-vdW-DF2": -5.794, "r²SCAN+rVV10": -5.884, "RPBE": -5.14}}, "agreement_between_methods": ["The barrier for hopping spans 0.189 eV among these 3 methods, or 9% of their mean size.", "The adsorption energy spans 0.744 eV among these 3 methods, or 13% of their mean size.", "They agree on the sign of each energy that more than one of them gives."], "rates_per_second": {"about": "At 25, 100, 250 and 400 °C, for crossing one copy of that saddle from the site that its barrier counts from, by transition-state theory with no tunnelling or recrossing. Every method takes rev-vdW-DF2's prefactors, which treat the adatom alone, on a held slab, as a quantum harmonic oscillator. The prefactors haven't been checked against measurements, and an error of 0.1 eV in a barrier changes a rate 49-fold at 25 °C and 5.6-fold at 400 °C.", "hopping, in the easiest direction": {"prefactor": "6.4e12, 6.4e12, 6.3e12, 6.3e12 (from vibrations of 6.3, 8.0 and 8.0 THz at the site, and 6.9 and 9.4 THz across the saddle)", "rev-vdW-DF2": "1.1e-23, 1.7e-16, 2.6e-8, 9.0e-4", "r²SCAN+rVV10": "2.3e-26, 1.2e-18, 7.8e-10, 5.9e-5", "RPBE": "3.7e-23, 4.4e-16, 5.2e-8, 1.5e-3", "fastest_over_slowest": "1.6e3, 3.6e2, 66, 26"}}, "routes_in_rev-vdW-DF2": {"barrier for hopping, in the easiest direction": "Routes of this height span the whole plane. On the corrected potential one of them has 3 moves, of 2.1, 1.2 and 2.1 Å, and advances by (3.0, 3.0) Å."}, "sites_and_saddles_in_rev-vdW-DF2": {"lowest site": {"nearest_neighbours_A": "2 Mo at 2.49, 2 Mo at 2.52", "height_over_the_clean_slab's_outermost_atom_A": 1.17, "most_displaced_atom_of_the_slab": "Mo, by 0.11 Å", "adatom's_Bader_charge_e": -0.73, "adatom's_Hirshfeld_moment_muB": 0.0, "change_in_the_work_function_eV": 0.23, "atoms_around_the_adatom_A": "P 0.00 0.00 0.00; Mo 1.44 -1.44 -1.43; Mo -1.44 1.44 -1.44; Mo -1.44 -1.44 -1.48; Mo 1.44 1.44 -1.48; Mo 0.00 0.00 -3.29; N -3.08 0.01 -1.21; N 0.01 -3.08 -1.21; N 3.08 0.00 -1.21; N 0.00 3.08 -1.21; N -1.50 1.51 -3.47; N 1.51 -1.50 -3.47"}, "saddle of the hop": {"energy_over_the_lowest_site_eV": 2.116, "nearest_neighbours_A": "1 N at 2.15, 1 Mo at 2.37, 1 Mo at 2.41", "height_over_the_clean_slab's_outermost_atom_A": 1.53, "most_displaced_atom_of_the_slab": "Mo, by 0.13 Å", "adatom's_Bader_charge_e": -0.27, "adatom's_Hirshfeld_moment_muB": 0.0, "change_in_the_work_function_eV": 0.12, "adatom's_rough_share_of_the_motion_along_the_path": 0.68, "atoms_around_the_adatom_A": "P 0.00 0.00 0.00; N -0.06 1.52 -1.52; Mo 1.44 -0.13 -1.88; Mo -1.63 -0.18 -1.77; N 2.99 -1.62 -1.56; Mo 1.49 2.96 -1.81; N -3.12 -1.63 -1.51; Mo -1.56 2.96 -1.88; Mo 1.44 -3.09 -1.82; Mo -0.04 1.41 -3.68; Mo -0.07 -1.61 -3.60; Mo -1.55 -3.09 -1.90; N -1.54 -0.07 -3.81"}, "other site 1": {"energy_over_the_lowest_site_eV": 1.967, "nearest_neighbours_A": "1 N at 1.82, 1 Mo at 2.43, 1 Mo at 2.48", "height_over_the_clean_slab's_outermost_atom_A": 1.5, "most_displaced_atom_of_the_slab": "N, by 0.16 Å", "adatom's_Bader_charge_e": 0.06, "adatom's_Hirshfeld_moment_muB": 0.0, "change_in_the_work_function_eV": 0.1, "atoms_around_the_adatom_A": "P 0.00 0.00 0.00; N -0.05 1.08 -1.47; Mo 1.44 -0.62 -1.86; Mo -1.63 -0.66 -1.74; Mo 1.55 2.49 -1.78; Mo -1.57 2.48 -1.86; Mo 0.00 0.91 -3.66; N 2.98 -2.10 -1.53; N -3.09 -2.12 -1.47; N -1.52 -0.57 -3.78; Mo -0.06 -2.09 -3.57"}}, "clean_surface": {"work_function_eV": {"rev-vdW-DF2": 4.14, "r²SCAN+rVV10": 3.77, "RPBE": 3.64}, "top_layer's_d_band_centre_from_the_Fermi_level_eV": {"rev-vdW-DF2": {"Mo": -0.27}}, "largest_Hirshfeld_moment_of_an_atom_muB": {"rev-vdW-DF2": 0.0, "r²SCAN+rVV10": 0.51, "RPBE": 0.0}}, "free_atom": {"moment_muB": {"rev-vdW-DF2": 3.0, "r²SCAN+rVV10": 3.0, "RPBE": 3.0}}, "notes_on_the_results": {"doubts": ["The clean slab is magnetic in r²SCAN+rVV10 (up to 0.51 μB on an atom), but not in rev-vdW-DF2 and RPBE. That magnetism may be an error of the functional, which its values then carry."]}, "run_times": ["r²SCAN+rVV10 relaxation of a clean slab (96 atoms): 3,805 s on 16 vCPUs (AMD EPYC).", "rev-vdW-DF2 relaxation of a clean slab, 2 runs (96 atoms): 217 to 707 s each on 16 vCPUs (AMD EPYC).", "search for sites and paths on the learned potential PET-MAD-S v1.6.0 (97 atoms): 265 s on 8 vCPUs (AMD EPYC).", "rev-vdW-DF2 single points that steer the search in the DFT code, 4 runs (97 atoms): 97 to 559 s each on 16 vCPUs (AMD EPYC, Intel Xeon).", "search for sites and paths on the learned potential PET-OMAD-S v1.0.0, corrected to the DFT points so far, 4 runs (97 atoms): 197 to 263 s each on 8 vCPUs (AMD EPYC).", "rev-vdW-DF2 points that settle a minimum, and its search for lower states, in the DFT code, 2 runs (97 atoms): 690 to 795 s each on 16 vCPUs (AMD EPYC, Intel Xeon).", "rev-vdW-DF2 points that settle a saddle, and its search for lower states, in the DFT code, 3 runs (97 atoms): 1,241 to 1,723 s each on 16 vCPUs (Intel Xeon).", "rev-vdW-DF2 single point of a clean slab, with the search for lower states, in the DFT code (96 atoms): 525 s on 16 vCPUs (AMD EPYC).", "rev-vdW-DF2 states of a free atom in the DFT code (1 atoms): 55 s on 8 vCPUs (AMD EPYC 9755).", "rev-vdW-DF2 single points for the adatom's vibrations in the DFT code, 2 runs (97 atoms): 394 to 536 s each on 16 vCPUs (Intel Xeon).", "r²SCAN+rVV10 single point of a clean slab, with the search for lower states, in the DFT code (96 atoms): 1,159 s on 16 vCPUs (AMD EPYC).", "r²SCAN+rVV10 states of a free atom in the DFT code (1 atoms): 63 s on 8 vCPUs (AMD EPYC).", "r²SCAN+rVV10 points that settle a minimum, and its search for lower states, in the DFT code (97 atoms): 848 s on 32 vCPUs (AMD EPYC).", "r²SCAN+rVV10 points that settle a saddle, and its search for lower states, in the DFT code, 3 runs (97 atoms): 804 to 4,255 s each on 32 vCPUs (AMD EPYC, Intel Xeon).", "RPBE relaxation of a clean slab, 2 runs (96 atoms): 234 to 774 s each on 16 vCPUs (AMD EPYC).", "RPBE single point of a clean slab, with the search for lower states, in the DFT code (96 atoms): 645 s on 16 vCPUs (AMD EPYC).", "RPBE states of a free atom in the DFT code (1 atoms): 16 s on 8 vCPUs (AMD EPYC 9755).", "RPBE points that settle a minimum, and its search for lower states, in the DFT code (97 atoms): 953 s on 16 vCPUs (Intel Xeon).", "RPBE points that settle a saddle, and its search for lower states, in the DFT code, 3 runs (97 atoms): 657 to 1,239 s each on 16 vCPUs (AMD EPYC)."]}